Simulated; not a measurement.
{"formula": "Fr3IrF6", "space_group": "C2/m", "property": "refractive index and optical absorption", "method": {"name": "r²SCAN with spin–orbit coupling, by independent particles, with the shift that would give HSE06's gap without the coupling, and without excitons, local fields or phonons", "program": "dft", "known_error": "In our tests it missed 15 measured gaps of compounds of Tl, Pb or Bi by 0.4 eV on average, mostly too low, and eight refractive indices were 4% too high."}, "notes": ["Each transition is smeared by 0.1 eV, which limits how well an onset is placed.", "If this gap lies between the filled and the empty d levels of Ir, excitations within that shell can absorb light far below it.", "The onsets share the error of HSE06's gap. We have no test on such crystals, and in our tests on nine compounds of Pd, Pt or Ir without moments, none an oxide, fluoride or chloride, HSE06 missed the measured gap by 0.3 eV on average, either way.", "The remaining notes are on the crystal's structure and ground state.", "Nearly all the compounds of Fr from which the hull is built are copies of like elements' compounds, so a missing competing phase is likelier than usual.", "In our tests on compounds of Rh, Ir, Pd, Pt or Au with oxygen or a halogen, the gap in r²SCAN was typically 30 to 50% narrower than HSE06's, which may itself be too wide.", "With spin–orbit coupling a gap in r²SCAN is usually too narrow, so it needn't be nearer the real one than the gap without."], "caution": "The crystal's structure or ground state is in some doubt; see the notes after the results.", "values": {"refractive_index_at_long_wavelengths": 1.55, "electronic_permittivity": 2.4, "refractive_index_at_589_nm": 1.56, "birefringence_at_long_wavelengths": 0.002, "birefringence_at_589_nm": 0.002, "abbe_number": 53, "onset_of_direct_absorption_at_1_per_μm_eV": 5.68, "onset_above_band_gap_eV": 2.08, "onset_of_direct_absorption_at_10_per_μm_eV": 8.0, "direct_absorption_at_589_nm_per_μm": 0, "efficiency_of_an_ideal_solar_cell_0.5_μm_thick_by_direct_absorption_percent": 0.0}, "structure": {"cell": {"a": 11.642, "b": 6.651, "c": 7.079, "beta": 123.76}, "sites": [["Fr", "2a", 0, 0, 0], ["Fr", "4i", 0.2395, 0, 0.7335], ["Ir", "2d", 0, 0.5, 0.5], ["F", "4i", 0.2998, 0, 0.2348], ["F", "8j", 0.0387, 0.2863, 0.3394]], "relaxed_in": "r²SCAN", "starting_structure": "a guess, made by putting other elements into another crystal's structure, with its cell estimated from like compounds, by learned potentials and a fit to DFT's volumes"}, "ground_state": {"method": "r²SCAN", "program": "dft", "energy_above_hull_meV_per_atom": 11, "magnetic_order": "none"}, "notes_on_the_results": {"notes": ["Every transition is moved up by 1.18 eV, which without the coupling would make the least direct gap 4.06 eV, as in HSE06. The coupling narrows r²SCAN's least direct gap by 0.40 eV, to 2.47 eV, which the shift makes 3.65 eV. It narrows r²SCAN's band gap by 0.40 eV, and the same change turns the 4.01 eV in HSE06 into 3.61 eV.", "Direct absorption that is under 1 per μm, but can still matter in a thick piece, begins at the least direct gap of 3.65 eV.", "Some polarisation reaches 1 per μm at 5.61 eV, and at 5.73 eV all of them do, a spread of 0.12 eV. The first polarisation lies nearly perpendicular to the ab plane and the last along b, 90° apart.", "Up to 11 eV, the mean ε₂, smoothed by 0.1 eV, has peaks of 2.4 at 8.3 eV and 2.3 at 9.8 eV.", "Without the coupling, by the same functional and shift, absorption would reach 1 per μm at 5.72 eV, which is 1.71 eV above its band gap of 4.01 eV; the spread between polarisations would be 0.37 eV; the index at 589 nm would be 1.63; the Abbe number would be 63.4; a film's efficiency would be 0.0%.", "The remaining notes are on the crystal's structure and ground state.", "Started from a learned potential's guess instead, DFT relaxes the crystal into another form, with space group R-3m and 23.65 Å³ per atom, which is 3 meV per atom lower."]}, "run_times": {"this_property": ["r²SCAN single point (10 atoms, 48 k-points): 14 s on 4 vCPUs (Intel Xeon).", "HSE06 single point with band energies (10 atoms, 48 k-points, bands at 5 k-points): 19 s on 16 vCPUs (Intel Xeon).", "r²SCAN+SOC single point with band energies (10 atoms, 48 k-points, with a search for the band edges over many further k-points): 2.4 min on 16 vCPUs (Intel Xeon).", "r²SCAN+SOC single point with independent-particle optics (10 atoms, 4×4×4 k-mesh, 12×12×12 k-mesh for the optics, 96 empty bands): 31 min on 16 vCPUs (Intel Xeon).", "r²SCAN single point with independent-particle optics (10 atoms, 4×4×4 k-mesh, 12×12×12 k-mesh for the optics, 48 empty bands): 1.7 min on 16 vCPUs (AMD EPYC).", "r²SCAN single point with independent-particle optics (10 atoms, 72 k-points, 48 empty bands, k·p interpolation between the k-points): 8.6 min on 4 vCPUs (Intel Xeon).", "Together these used 10 vCPU-hours."]}}